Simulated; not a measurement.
{"formula": "Rb2Al2O(OH)6", "space_group": "Aea2", "property": "band gap", "method": {"name": "HSE06, without phonons or spin–orbit coupling, but for the values that name the coupling", "program": "dft"}, "values": {"band_gap_eV": 6.3, "gap_type": "direct", "valence_top_at": "Γ", "conduction_bottom_at": "Γ", "least_direct_gap_eV": 6.3, "band_gap_with_spin_orbit_eV": 6.3}, "structure": {"cell": {"a": 10.306, "b": 7.663, "c": 10.237}, "sites": [["Rb", "8b", 0.2016, 0.0274, 0], ["Al", "8b", -0.0003, 0.2914, 0.2349], ["O", "4a", 0, 0, 0.7972], ["O", "8b", 0.0517, 0.2249, 0.5708], ["O", "8b", 0.1153, 0.3324, 0.8263], ["O", "8b", 0.1496, 0.1817, 0.251], ["H", "8b", -0.0002, 0.3195, 0.9993], ["H", "8b", 0.123, 0.4552, 0.8008], ["H", "8b", 0.2294, 0.2431, 0.274]], "relaxed_in": "r²SCAN", "starting_structure": "a calculated one from the Open Quantum Materials Database"}, "ground_state": {"method": "r²SCAN", "program": "dft", "energy_above_hull_meV_per_atom": 0, "band_gap_eV": 5.18, "magnetic_order": "none"}, "notes_on_the_results": {"notes": ["Spin–orbit coupling doesn't change the gap in r²SCAN on this structure, and so is taken not to change HSE06's."], "on_the_method": {"known_error": "In our tests on 19 crystals other than halides to which it gave over 6 eV, HSE06 missed the measured gap, mostly an edge of absorption, by 0.65 eV on average, and was usually too narrow."}}, "run_times": {"this_property": ["HSE06 single point with band energies (34 atoms, 16 k-points, bands at 3 k-points): 25 s on 16 vCPUs (AMD EPYC).", "r²SCAN+SOC single point with band energies (34 atoms, 32 k-points, with a search for the band edges over many further k-points): 3.8 min on 16 vCPUs (Intel Xeon).", "Together these used 67 vCPU-minutes.", "Of these, the runs added for a study of the band edges with spin–orbit coupling (methods run: r²SCAN+SOC) used 60 vCPU-minutes.", "A calculation may also rest on runs that weren't added for it."]}}